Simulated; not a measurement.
{"formula": "LiTl3O4", "space_group": "I-42m", "property": "electric field gradients and quadrupole couplings", "method": {"name": "r²SCAN", "program": "dft", "known_error": "In our tests on 74 crystals, 83 quadrupole couplings of various elements lay typically 10% from the measured ones, and within 25% four times in five, though small ones can be far off."}, "notes": ["The gradients are for atoms at rest. Vzz is the tensor's principal value of largest size. A coupling is the size of eQVzz/h, for the isotope's tabulated quadrupole moment Q (Stone, IAEA, INDC(NDS)-0833, 2021). A site's number counts its element's sites in the structure's order.", "Spin–orbit coupling is left out, which can move the gradients at and beside Tl. In our tests it moved some heavy elements' by next to nothing, and Bi's in Bi₂Se₃ by over half.", "We haven't compared a gradient at Tl1 and Tl2 with measurement, so the known error doesn't cover it."], "caution": "Some of these results are doubtful; see the notes after them.", "values": {"sites": {"Li": {"Vzz_1e21_V_per_m2": -0.136, "asymmetry": 0.0, "Vzz_axis": "along c", "isotope": "7Li", "quadrupole_coupling_size_MHz": 0.132, "highest_NQR_line_MHz": 0.066}, "Tl1": {"Vzz_1e21_V_per_m2": 3.86, "asymmetry": 0.0}, "Tl2": {"Vzz_1e21_V_per_m2": 11.0, "asymmetry": 0.0}, "O": {"Vzz_1e21_V_per_m2": -8.84, "asymmetry": 0.85, "isotope": "17O", "quadrupole_coupling_size_MHz": 5.47, "highest_NQR_line_MHz": 1.48}}}, "structure": {"cell": {"a": 5.138, "c": 9.999}, "sites": [["Li", "2a", 0, 0, 0], ["Tl", "2b", 0, 0, 0.5], ["Tl", "4d", 0, 0.5, 0.25], ["O", "8i", 0.2127, 0.2127, 0.131]], "relaxed_in": "r²SCAN", "starting_structure": "a calculated one from the Alexandria database"}, "ground_state": {"method": "r²SCAN", "program": "dft", "energy_above_hull_meV_per_atom": 106, "magnetic_order": "none"}, "notes_on_the_results": {"notes": ["Where the asymmetry is near 1, Vzz's sign and axis say little.", "The remaining notes are on the crystal's structure and ground state.", "In r²SCAN, a gap as narrow as this crystal's is often half the real one, or less."]}, "run_times": {"this_property": ["r²SCAN single point with electric field gradients (8 atoms, 288 k-points): 4 s on 4 vCPUs (AMD EPYC)."]}}